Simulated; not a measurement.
{"fragment": "SiFCH3", "formula": "SiCH3F", "face": "Mo₅Si₃(110)", "about": "Part of a network of reactions for the thermal atomic layer deposition of Mo5Si3 on itself. The slab was cut from the crystal at rev-vdW-DF2's lattice (a = 9.661, c = 4.905 Å), and is 6.8 Å thick, with its lowest 39% of atoms held and Si outermost. In rev-vdW-DF2 it had the lowest surface energy of 18 endings of 3 low-index faces that aren't polar, each in its smallest cell, at chemical potentials midway between those of the film's equilibria with its two neighbouring solids. In rev-vdW-DF2's tests of this slab with Cl, CO and an adatom, a finer k-mesh than the energies' moved an energy of adsorption by up to 0.01 eV (0.7%), a wider cell (where the site was the same) by 0.010 eV (0.5%), and more held layers by 0.11 eV (5.8%), where the percentages are of those energies' mean size.", "method": "Plane-wave PAW DFT. rev-vdW-DF2 made the structures and vibrations, from starts that learned potentials proposed, and r²SCAN+rVV10, optB88-vdW and RPBE are single points on those structures. optB88-vdW is close kin to rev-vdW-DF2, so their agreement shows little, and RPBE has no dispersion, so it binds large fragments too weakly. A star marks what is adsorbed. Each fragment is alone in its cell on a clean face, where a film that grows is crowded and rough. Energies are electronic, with no zero-point energy unless they say so. The slab is Mo30Si24, with its lowest 21 atoms held, in a cell of 1.01 nm² by 22.5 Å, with a dipole correction. Its k-mesh is 2×2 shifted for structures and 3×3 for energies, which are extrapolated from a Gaussian smearing of 0.2 eV. Each energy had a search for lower electronic states. rev-vdW-DF2's also tested for a magnet, and the other methods have spin only where it found one. Free molecules and solids were relaxed in rev-vdW-DF2 too, in cells and meshes of their own, and each method has one cutoff for them and the slab. Atoms count as bonded within 1.22 times the sum of their covalent radii plus 0.1 Å, and hollows of different stacking aren't told apart. Wavenumbers are with the slab held still, so by the reduced mass the stretch of a bond to one of its atoms is too low, by up to about half where that atom is much the lighter.", "search": "The learned potential PET-MAD relaxed 112 starts, which were made by docking it at random sites. It then tried 64 changes to the lowest. Another learned potential relaxed 144 more starts. DFT relaxed 4 of the proposed structures.", "known_errors": ["Against 9 binding energies of H, O and small molecules on Ru, Rh and Ir, derived from measurements, the mean absolute error was 0.33 eV (29% of the mean size) in rev-vdW-DF2, 0.49 (43%) in r²SCAN+rVV10, 0.33 (29%) in optB88-vdW and 0.29 (25%) in RPBE. In rev-vdW-DF2, all of them were too strong. RPBE's error is mostly that of NH₃ and two alkanes, which it binds too weakly or not at all. In rev-vdW-DF2, 7 differences between them of over 0.2 eV (0.61 on average) were 25% off, and 100% had the right sign. So rev-vdW-DF2 missed our pass mark (0.2 eV and 25%, with differences under 50% off and 85% right in sign). Trends between faces are barely tested. No measured case had a halogen, a precursor or a large ligand, or was on Mo or a compound.", "A random 75 early fragments were searched again, about three times as hard and from another seed. In rev-vdW-DF2 that found a state over 0.1 eV lower (3% of a mean formation energy) in 6 of them, by at most 0.8 eV. The larger ones among them had had about 50 to 65 starts on PET-MAD, where later ones have 112."], "first_starts_that_became_something_else_on_PET-MAD": {"SiCH3* + F*": 1}, "formation_energy_eV": {"reaction": "CH4(g) + SiH4(g) + HF(g) → SiFCH3* + 3 H2(g)", "rev-vdW-DF2": -1.9, "r²SCAN+rVV10": -1.95, "optB88-vdW": -1.94, "RPBE": -1.13, "range": "0.82 eV, 47% of their mean size (0.05 eV without RPBE)", "signs": "agree"}, "in_rev-vdW-DF2": {"bonded": "Si to 2 Mo", "bonds_to_the_slab_Å": {"Si5–Mo(s)": [2.53, 2.53]}, "own_bonds_Å": {"C1–H2": 1.1, "C1–H3": 1.1, "C1–H4": 1.1, "C1–Si5": 1.88, "Si5–F6": 1.64}, "bader_charge_e": -0.07, "bader_charges_e": {"C1": -0.71, "H2": 0.03, "H3": 0.01, "H4": 0.03, "Si5": 1.45, "F6": -0.87}, "work_function_eV": {"clean": 4.92, "with_it": 4.95}, "d_band_centre_of_the_bonded_atoms_when_clean_eV": -0.32, "largest_move_of_a_slab_atom_Å": 0.14, "wavenumbers_cm-1": "46 82 97 134 168 190 201 313 676 715 744 798 1219 1391 1392 2932 3009 3017", "poses_and_their_eV_above_it_on_the_structures_mesh": [["Si to 2 Mo", 0.0], ["Si to 1 Mo and 1 Si", 0.41]], "structure_Å": "C1 0.00 0.00 2.55; H2 -0.68 -0.58 3.19; H3 0.74 -0.68 2.10; H4 0.53 0.73 3.19; Si5 -0.98 0.91 1.23; F6 -1.99 1.85 2.12; Mo(s) -0.03 1.94 -0.88; Mo(s) -1.93 -0.11 -0.88"}, "run_times": ["a search for a fragment's poses with the learned potential PET-MAD (60 atoms): 298 s on 16 vCPUs (AMD EPYC).", "relaxations with a learned potential, and not DFT (60 atoms): 18 s on one shared H100.", "rev-vdW-DF2 relaxation of a slab, 5 runs (54 to 60 atoms): 20 to 145 s each on 16 vCPUs (AMD EPYC, Intel Xeon).", "rev-vdW-DF2 single point on a slab, with a search for lower electronic states, 3 runs (54 to 60 atoms): 14 to 130 s each on 16 vCPUs (AMD EPYC, Intel Xeon).", "r²SCAN+rVV10 single point on a slab, with a search for lower electronic states, 2 runs (54 to 60 atoms): 83 to 105 s each on 16 vCPUs (AMD EPYC, Intel Xeon).", "optB88-vdW single point on a slab, with a search for lower electronic states, 2 runs (54 to 60 atoms): 19 to 34 s each on 16 vCPUs (AMD EPYC).", "RPBE single point on a slab, with a search for lower electronic states, 2 runs (54 to 60 atoms): 16 to 80 s each on 16 vCPUs (AMD EPYC, Intel Xeon).", "rev-vdW-DF2 force constants of an adsorbate by finite differences in the DFT code (60 atoms): 281 s on 16 vCPUs (AMD EPYC)."]}